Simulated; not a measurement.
{"formula": "Ag3HfF7", "space_group": "Cm", "property": "point defect", "of": {"defect": "interstitial Ag"}, "method": {"name": "r²SCAN supercell at one k-point, searched from several starting structures in PBEsol, relaxed in VASP, given its energies by single points in our DFT code, corrected for its size, and set against HSE06's band edges", "program": "VASP 6.6.1 for the supercells' structures, with our DFT code for their energies, our DFT code for the band edges and the permittivity, and pydefect 0.10.1 for the correction", "known_error": "This sort of defect wasn't checked systematically, but donors' levels deeper than 0.1 eV were 0.4 eV from measured ones on average, and anion vacancies' 0.6 eV; formation energies were 0.5 eV off for Schottky and Frenkel pairs, nearly all in halides, and a like calculation of neutral oxygen vacancies was 0.8 eV off. All those tests but the oxygen vacancies' had VASP's energies for the supercells, and not our DFT code's. The cells weren't relaxed again in our DFT code, which would usually change the energies only slightly."}, "notes": ["Charges from +3 to −1 were calculated, in a supercell of 55 atoms whose images lie 9.6 Å apart. There, at one mean-value k-point, away from Γ, VASP relaxed ten defect structures with PBEsol, and then, with r²SCAN, the best at each charge that the defect held. A relaxation stops, often at its first step in the second functional, once it is predicted to gain under 4 meV more in the first or 8 meV in the second, and that gain is counted. One that runs out of steps may have up to 50 meV left. The size correction (after Kumagai and Oba) uses a static permittivity of 7 to 35 by axis.", "Only its likeliest places were calculated, so a lower one may have been missed. Only the nearest neighbours are listed, so longer bonds may be left out. HSE06 often makes so wide a gap too narrow, by a few tenths of an eV or, in the widest, by over 2 eV, so levels may lie further from one edge or both than is given, and one just inside the true gap may be missed. The edges' error also passes into the formation energies of charged states, and of those with a shallow or localised carrier.", "The remaining notes are on the crystal's structure and ground state.", "r²SCAN puts Cu's and Ag's filled d levels too high, so such a compound's gap is typically 1 to 2 eV too narrow, and can close."], "caution": "Some of these results are doubtful; see the notes after them.", "values": {"host_band_gap_eV": 3.49, "stable_charges": null, "transition_levels": [{"charges": "+1/0", "above_valence_band_eV": null, "below_conduction_band_eV": null}], "formation_energy_with_fermi_level_at_valence_band_top_eV": {"+1": -1.42, "0": null}, "formation_energy_with_fermi_level_in_mid_gap_eV": 0.33, "growth_for_these_energies": {"favours_the_defect": "most", "chemical_potentials_from_elements_at_0_K_eV": {"Ag": -0.31}, "in_equilibrium_with": ["the phases into which the crystal would decompose, in its place", "solid AgF from our own calculations", "solid Ag₅F₄ from our own calculations"]}, "opposite_growth": {"chemical_potentials_from_elements_at_0_K_eV": {"Ag": -0.59}, "in_equilibrium_with": ["the phases into which the crystal would decompose, in its place", "solid AgF from our own calculations", "solid Ag₃F₄ (structure by analogy)"], "adds_to_formation_energy_eV": 0.28}}, "structure": {"cell": {"a": 7.723, "b": 7.587, "c": 6.26, "beta": 119.99}, "sites": [["Ag", "2a", 0, 0, 0], ["Ag", "4b", 0.0086, 0.2142, 0.6043], ["Hf", "2a", 0.5547, 0, 0.1056], ["F", "2a", 0.3402, 0, 0.2049], ["F", "2a", 0.6288, 0, 0.8291], ["F", "2a", 0.8664, 0, 0.2779], ["F", "4b", 0.1432, 0.2883, 0.3343], ["F", "4b", 0.364, 0.1878, 0.8619]], "relaxed_in": "r²SCAN", "starting_structure": "a calculated one from the Alexandria database"}, "ground_state": {"method": "r²SCAN", "program": "our DFT code", "energy_above_hull_meV_per_atom": 14, "magnetic_order": "none"}, "notes_on_the_results": {"notes": ["Aligned by the mean electrostatic potential, HSE06's valence-band top lies 1.05 eV below r²SCAN's, and its conduction-band bottom 0.47 eV above r²SCAN's, whose gap is 1.97 eV with the supercell's settings. These values leave out spin–orbit coupling, which narrows the ground state's gap by 0.09 eV. Unless it is said below, a deep level stays put while those edges move, so its depth changes by that edge's shift.", "The formation energies and levels are from single points in our DFT code with r²SCAN, at the same k-point, on the structures that VASP relaxed: the perfect cell's and the defect's at charges of +1, 0 and −1. The elements' energies are our DFT code's too, as the chemical potentials are. The structures, the spins, the orbitals that decide which states count and the trapped electron's binding are VASP's. So are r²SCAN's own gap and band edges above.", "The level (+1/0) isn't settled: at a charge of 0, the search for a trapped electron found only one that has at most a quarter of its orbital on any one atom, and whose depth this method can't give. Such a carrier can still be a small polaron that one atom shares with its neighbours. By r²SCAN or r²SCAN+rVV10, with the self-interaction taken out, most that we examined had over two thirds of their orbital on seven atoms. Whatever that state's energy, the charges +1 and −1 cross 2.98 eV above the valence-band top and 0.51 eV below the conduction-band bottom, so the donor level is at least that deep.", "At a charge of +1, it has 7 F at 2.29 to 2.69 Å. At a charge of −1, it has 5 F at 2.32 to 2.67 Å and 2 Ag at 2.69 Å.", "These energies put the crystal 14 meV per atom above its competing phases of other formulas, which is within the functional's error, so it is taken as level with them, which narrows the chemical potentials' range or fixes them. From its element at 0 K, whatever else that would form, it costs 0.31 eV less.", "At a charge of −1 at least one starting structure didn't settle, or rearranged the whole cell, and is left out. Where Ag has a partly filled d or f shell, its levels are less sure, since r²SCAN misplaces such a shell.", "These further numbers aren't settled. A state at a charge of 0 isn't counted, since a carrier might trap itself more deeply. If it is counted, then by r²SCAN's own states, at +1, 0 and −1, (+1/0) lies 0.54 eV below the conduction-band bottom, and (0/−1) lies 0.48 eV below the conduction-band bottom. At a charge of 0 the search for a trapped electron found one that is bound by 1.01 eV, but only 19% of it lies on its leading atom. The distortion that traps the electron costs 1.08 eV, so that its light would peak at 1.41 eV.", "Whether a charge more negative than 0 is stable isn't known, since that turns on an energy that this method can't give.", "These numbers aren't settled, and are only for information. The charges that came out stable are +1 and −1. With the Fermi level at the valence-band top, the formation energy came out at 2.03 eV or less at a charge of 0 and 4.55 eV at −1. A bound isn't a run's energy, but that of the next charge with a weakly bound carrier added. Counted from the valence-band top, the runs put the level (+1/−1) at 2.98 eV.", "F₂ is taken as no richer than at 1000 K and 1 bar, and all else is at 0 K. With the Fermi level less than 1.42 eV above the valence-band top its energy is below zero, so it would form until it had pushed the Fermi level back."]}, "run_times": {"this_property": ["Our DFT code, r²SCAN single point (11 atoms, 60 k-points): 12 s on 4 vCPUs (AMD EPYC).", "Our DFT code, HSE06 single point with band energies (11 atoms, 60 k-points, bands at 3 k-points): 76 s on 16 vCPUs (AMD EPYC).", "Our DFT code, r²SCAN single point with band energies (11 atoms, 128 k-points, bands at 4 k-points): 19 s on 4 vCPUs (AMD EPYC).", "Our DFT code, r²SCAN DFPT Γ-point phonons, permittivity and Born charges with their ground state (11 atoms, 100 k-points, further k-points of its own for the field's response): 63 s on 16 vCPUs (AMD EPYC).", "pydefect, finite-size charge corrections, 16 runs: 1 to 3 s each on 4 vCPUs, summing to 36 s.", "Our DFT code, r²SCAN single point, 4 runs (1 k-point): from 32 s (56 atoms, charged cell) to 56 s (56 atoms, spin-polarised) on 4 vCPUs (Intel Xeon), summing to 2.9 min.", "Its runs, timed or not, include those on the perfect crystal, and any on an element, but not those behind its hull of competing phases."]}}